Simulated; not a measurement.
{"formula": "Pd2OF2", "space_group": "I4_1/amd", "property": "effective masses", "method": {"name": "r²SCAN without spin–orbit coupling or phonons, as the bare bands' conductivity masses, averaged over each edge's carriers at 300 K", "program": "The DFT code and BoltzTraP2 26.3.1"}, "notes": ["A carrier's mass is the harmonic mean over directions.", "The distance to the next band is the least at one k-point, among the states within 0.1 eV of the edge.", "Coordinates of k are in the reciprocal axes of the conventional cell.", "The remaining notes are on the crystal's structure and ground state.", "In our tests on compounds of Rh, Ir, Pd, Pt or Au with oxygen or a halogen, the gap in r²SCAN was typically 30 to 50% narrower than HSE06's, which may itself be too wide."], "caution": "Some of these results are doubtful; see the notes after them.", "values": {"electron_mass_mₑ": 3.0, "electron_masses_by_direction_mₑ": {"in the ab plane": 6.3, "along c": 1.4}, "electron_density_of_states_mass_mₑ": 7.6, "effective_density_of_conduction_states_at_300_K_per_cm3": 5.3e+20, "conduction_bottom_at": "near k = (0.22, 0.01, 0)", "distance_to_the_next_conduction_band_eV": 0.82, "hole_mass_mₑ": 6.0, "hole_masses_by_direction_mₑ": {"in the ab plane": 6.3, "along c": 5.4}, "hole_density_of_states_mass_mₑ": 13, "effective_density_of_valence_states_at_300_K_per_cm3": 1.1e+21, "valence_top_at": "Γ", "distance_to_the_next_valence_band_eV": 0.0}, "structure": {"origin_choice": 2, "cell": {"a": 6.005, "c": 10.413}, "sites": [["Pd", "8c", 0, 0, 0], ["O", "4a", 0, 0.75, 0.125], ["F", "8e", 0, 0.25, 0.1309]], "relaxed_in": "r²SCAN", "starting_structure": "a calculated one from the Open Quantum Materials Database"}, "ground_state": {"method": "r²SCAN", "program": "dft", "energy_above_hull_meV_per_atom": 109, "magnetic_order": "none"}, "notes_on_the_results": {"notes": ["The conduction band comes within 0.02 eV of its bottom at a point near k = (0.12, 0.13, 0) too.", "The valence band comes within 0.02 eV of its top at a point near k = (0.12, 0.13, 0) too.", "Two bands meet at the valence top.", "The gap of these bands, 1.22 eV, is well under HSE06's with spin–orbit coupling, 2.89, so their edges may be other states than the real ones, or have other shapes.", "The remaining notes are on the crystal's structure and ground state.", "The crystal's relaxation began in space group Fddd with 10 atoms in the primitive cell, and ended within 0.03 Å of the higher symmetry of space group I4_1/amd."], "on_the_method": {"known_error": "We have no test on bands as narrow as its holes', whose masses depend strongly on the functional, and whose real carriers often hop as small polarons."}}, "run_times": {"this_property": ["r²SCAN single point with band energies, 2 runs (10 atoms, 4×4×4 k-mesh): 8 s (bands at 1 k-point) and 16 s (bands at 58 k-points) on 4 vCPUs (AMD EPYC).", "r²SCAN single point with band energies, 4 runs (10 atoms, 4×4×4 k-mesh): from 11 s to 12 s (both of those: bands at 320 k-points) on 16 vCPUs (AMD EPYC), summing to 47 s.", "BoltzTraP2, band interpolation and Boltzmann transport (10 atoms, 8 bands, 563 irreducible k-points): 6 s on 4 vCPUs (Intel Xeon).", "Together these used 15 vCPU-minutes."]}}